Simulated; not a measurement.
{"formula": "MgWO4", "space_group": "P2/c", "property": "electric field gradients and quadrupole couplings", "method": {"name": "r²SCAN", "program": "dft", "known_error": "In our tests on 74 crystals, 83 quadrupole couplings of various elements lay typically 10% from the measured ones, and within 25% four times in five, though small ones can be far off."}, "notes": ["The gradients are for atoms at rest. Vzz is the tensor's principal value of largest size. A coupling is the size of eQVzz/h, for the isotope's tabulated quadrupole moment Q (Stone, IAEA, INDC(NDS)-0833, 2021). A site's number counts its element's sites in the structure's order.", "Spin–orbit coupling is left out, which can move the gradients at and beside W. In our tests it moved some heavy elements' by next to nothing, and Bi's in Bi₂Se₃ by over half.", "We haven't compared a gradient at W with measurement, so the known error doesn't cover it.", "The remaining notes are on the crystal's structure and ground state.", "A crystal with this formula and space group has been made, but this one began from another, predicted structure, and needn't have the same arrangement of atoms.", "In a wide-gap oxide of Ti, V, Nb, Ta, Mo or W, the gap in r²SCAN is typically 0 to 15% below the measured edge of absorption, by our tests."], "caution": "Some of these results are doubtful; see the notes after them.", "values": {"sites": {"Mg": {"Vzz_1e21_V_per_m2": 0.43, "asymmetry": 0.22, "Vzz_axis": "along c", "isotope": "25Mg", "quadrupole_coupling_size_MHz": 2.07, "highest_NQR_line_MHz": 0.616}, "W": {"Vzz_1e21_V_per_m2": 22.8, "asymmetry": 0.41}, "O1": {"Vzz_1e21_V_per_m2": 3.08, "asymmetry": 0.63, "isotope": "17O", "quadrupole_coupling_size_MHz": 1.91, "highest_NQR_line_MHz": 0.537}, "O2": {"Vzz_1e21_V_per_m2": 1.92, "asymmetry": 0.85, "isotope": "17O", "quadrupole_coupling_size_MHz": 1.19, "highest_NQR_line_MHz": 0.321}}}, "structure": {"cell": {"a": 5.428, "b": 5.452, "c": 5.526, "beta": 116.69}, "sites": [["Mg", "2e", 0, 0.1315, 0.25], ["W", "2f", 0.5, 0.6497, 0.25], ["O", "4g", 0.222, 0.1359, 0.6739], ["O", "4g", 0.3104, 0.3854, 0.349]], "relaxed_in": "r²SCAN", "starting_structure": "a calculated one from the Alexandria database"}, "ground_state": {"method": "r²SCAN", "program": "dft", "energy_above_hull_meV_per_atom": 51, "magnetic_order": "none"}, "notes_on_the_results": {"notes": ["Where the asymmetry is near 1, Vzz's sign and axis say little.", "The remaining notes are on the crystal's structure and ground state.", "The crystal lies 51 meV per atom above another structure of this formula, a measured one (COD 9013903) in space group P2/c too but 10% smaller in volume."]}, "run_times": {"this_property": ["r²SCAN single point with electric field gradients (12 atoms, 256 k-points): 12 s on 4 vCPUs (AMD EPYC)."]}}